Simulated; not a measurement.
{"formula": "Ba2InBiSb", "space_group": "P2_1/m", "property": "band gap", "method": {"name": "HSE06, without phonons or spin–orbit coupling, but for the values that name the coupling", "program": "dft", "known_error": "In our tests HSE06 closed several narrow gaps, of up to 0.3 eV, and an optical one of 0.75 eV. A zero can also be false where the real crystal has a lower symmetry."}, "values": {"band_gap_eV": 0.0, "band_gap_with_spin_orbit_eV": 0.0}, "structure": {"cell": {"a": 8.372, "b": 5.538, "c": 8.452, "beta": 91.54}, "sites": [["Ba", "2e", 0.0104, 0.25, 0.2546], ["Ba", "2e", 0.518, 0.25, 0.3116], ["In", "2e", 0.3308, 0.25, 0.9373], ["Bi", "2e", 0.7174, 0.25, 0.9154], ["Sb", "2e", 0.227, 0.25, 0.6116]], "relaxed_in": "r²SCAN+rVV10", "starting_structure": "a calculated one from the Alexandria database"}, "ground_state": {"method": "r²SCAN+rVV10", "program": "dft", "energy_above_hull_meV_per_atom": 55, "band_gap_eV": 0.0, "band_gap_with_spin_orbit_eV": 0.0, "magnetic_order": "none"}, "notes_on_the_results": {"notes": ["When HSE06 is made self-consistent with spin–orbit coupling, there is still no gap."]}, "run_times": {"this_property": ["HSE06 single point with band energies (10 atoms, 48 k-points, bands at 7 k-points): 23 s on 32 vCPUs (Intel Xeon).", "r²SCAN+SOC single point with band energies (10 atoms, 72 k-points, with a search for the band edges over many further k-points): 21 s on 16 vCPUs (AMD EPYC).", "HSE06+SOC single point with band energies (10 atoms, 48 k-points, bands at 3 k-points): 2.8 min on 32 vCPUs (AMD EPYC).", "r²SCAN single point (10 atoms, 24 k-points): 10 s on 4 vCPUs (AMD EPYC).", "r²SCAN single point (10 atoms, 216 k-points): 14 s on 16 vCPUs (AMD EPYC).", "r²SCAN single point with band energies (10 atoms, 128 k-points, bands at 154 k-points): 12 s on 16 vCPUs (AMD EPYC).", "Together these used 1.9 vCPU-hours."]}}